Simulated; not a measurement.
{"material": "amorphous Si₆₃Al₂₁P₁₆ oxide", "family": "silicate glasses and oxynitrides", "design": {"base": "Si", "second": "P", "second_percent": 16, "third": "Al", "third_percent": 21, "fourth": null, "fourth_percent": 0, "nitrogen": 0}, "nominal_atomic_percent": {"Al": 7.06, "O": 66.39, "P": 5.38, "Si": 21.18}, "method": "One cell of this glass, which learned potentials quenched from the melt and DFT then relaxed. One cell's values scatter about the glass's. Springs kept the hot anions from pairing. So fast a quench leaves more disorder than a real glass has, and the composition may really crystallise or unmix. VASP then calculated the cells in r²SCAN+rVV10 at one k-point, without spin. A cell counts as relaxed if no force is over 0.15 eV/Å. A learned potential proposes how the ions follow a strain or a field, and directions in which it slides are pinned. That can leave one cell's modulus a fifth too high. The moduli are Voigt's averages, an upper bound. Neighbours are counted within 1.32 times the cation's usual distance to its three nearest anions, and their means are over the cations. The mean bond length averages each kind of bond's median. The formation energy is from the elements' crystals and molecules, whose runs had their own cutoff and k-meshes, with no correction. The electrons' responses are plain r²SCAN's. The spectrum is of independent electrons on a finer mesh, with the empty bands raised by HSE06's shift. Tauc's line is fitted where α is 30,000 to 200,000 per cm, and no gap is given where it ends well below the cells' lowest transitions. The index is at 633 nm, from ε∞ in a finite field, with that spectrum's dispersion.", "check_against_measurements": {"summary": "Against measurements on dense films and bulk glasses of oxides and oxynitrides, this method's mean error, and its root-mean-square error in a change, were: density 1% low and 5% (45 cases); Young's modulus 18% low and 21% (29 cases); index 1% high and 3% (34 cases); dielectric constant κ 3% low and 37% (76 cases); Tauc gap 13% low and 23% (31 cases, and 1 with no value). Over amorphous materials of all sorts, they were 1% high and 2% for 50 bond lengths, and 1% high and 13% for 53 coordination numbers. No formation energy or thermal conductivity was compared.", "properties": {"density": {"bar": "met", "least_change_taken_as_resolved": "12%"}, "Young's modulus": {"bar": "missed, with an error in a change of 21% (23% among films), against a bar of 11% and 64% for predicting no change", "least_change_taken_as_resolved": "26%"}, "refractive index": {"bar": "missed, with an error in a change of 4.1% among films, against a bar of 3.5% and 19% for predicting no change", "least_change_taken_as_resolved": "7%"}, "dielectric constant κ": {"bar": "missed, with an error in a change of 37% (45% among films), against a bar of 15% and 90% for predicting no change", "least_change_taken_as_resolved": "57%"}, "Tauc gap": {"bar": "missed, with an error in a change of 23%, against a bar of 9% and 39% for predicting no change", "least_change_taken_as_resolved": "26%"}, "mean bond length": {"bar": "missed, with an error in a change of 2.7% among films, against a bar of 2% and 22% for predicting no change", "least_change_taken_as_resolved": "4%"}, "mean coordination number": {"bar": "missed, with an error in a change of 13% (15% among films), against a bar of 10% and 69% for predicting no change", "least_change_taken_as_resolved": "17%"}}}, "atoms_in_the_cell": {"Al": 7, "O": 65, "P": 5, "Si": 21}, "density_g_per_cm3": 2.339, "youngs_modulus_gpa": 69.249, "mean_coordination": 4.03, "mean_bond_length_angstrom": 1.632, "formation_energy_ev_per_atom": -2.931, "static_dielectric_constant": 4.164, "refractive_index": 1.487, "tauc_gap_ev": 7.508, "bulk_modulus_gpa": 39.803, "shear_modulus_gpa": 28.615, "electronic_dielectric_constant": 2.187, "hse06_gap_between_levels_at_gamma_ev": 6.197, "failures": [], "structure_from_the_learned_potential": {"cubic_cell_side_angstrom": 11.202, "positions_angstrom": {"Al": [[3.795, 3.607, 9.363], [10.604, 0.988, 0.341], [3.706, 9.83, 6.245], [2.554, 4.256, 0.491], [2.065, 2.422, 5.32], [4.381, 10.243, 10.537], [0.769, 2.783, 9.178]], "O": [[0.414, 8.424, 7.113], [0.197, 6.974, 1.609], [5.954, 3.674, 6.039], [3.143, 4.859, 2.075], [8.404, 2.842, 0.489], [4.441, 8.372, 7.138], [2.468, 7.116, 8.175], [4.809, 6.781, 9.412], [10.326, 6.268, 3.856], [10.716, 2.52, 10.486], [5.731, 10.828, 3.135], [1.591, 5.593, 11.174], [6.873, 4.754, 8.286], [5.789, 1.523, 7.504], [1.993, 0.375, 2.08], [9.035, 0.42, 11.133], [9.738, 4.903, 5.954], [5.173, 10.423, 5.705], [0.431, 5.824, 7.319], [6.648, 5.61, 10.774], [2.139, 9.273, 1.086], [2.872, 9.197, 4.841], [11.058, 1.638, 1.937], [1.713, 1.43, 8.511], [1.957, 2.713, 1.166], [3.111, 0.107, 11.079], [5.363, 5.82, 3.207], [2.644, 10.607, 7.357], [2.169, 3.496, 9.909], [2.041, 6.979, 5.559], [5.414, 11.025, 9.295], [0.656, 11.062, 11.198], [9.378, 9.866, 6.785], [0.879, 8.259, 3.764], [1.682, 2.239, 3.628], [4.725, 2.173, 9.662], [4.255, 4.324, 7.891], [3.148, 7.229, 3.296], [4.204, 4.598, 10.798], [6.338, 1.343, 4.985], [8.731, 8.147, 0.266], [1.118, 3.818, 5.743], [0.213, 10.838, 7.967], [10.364, 4.741, 0.71], [3.784, 2.14, 5.706], [8.276, 6.918, 9.183], [9.003, 7.649, 5.547], [7.151, 1.593, 9.638], [5.394, 9.826, 0.661], [6.594, 0.956, 0.964], [5.596, 6.198, 6.624], [5.965, 7.816, 4.727], [9.915, 8.999, 9.17], [1.237, 1.007, 6.079], [7.332, 7.47, 2.452], [7.761, 10.005, 1.828], [10.955, 3.421, 7.937], [7.644, 10.091, 4.901], [7.051, 8.531, 6.971], [4.582, 6.786, 0.943], [10.67, 6.82, 10.291], [7.717, 5.754, 4.413], [9.699, 8.602, 2.719], [3.596, 9.059, 9.579], [8.911, 4.47, 9.77]], "P": [[1.468, 0.389, 7.443], [5.75, 1.271, 9.02], [1.982, 10.681, 0.716], [1.362, 1.816, 2.227], [2.262, 7.914, 4.331]], "Si": [[5.806, 7.738, 6.345], [10.567, 9.463, 7.781], [7.661, 5.446, 9.498], [8.26, 9.04, 5.985], [5.368, 2.167, 5.992], [4.019, 6.128, 2.345], [11.159, 4.398, 6.686], [9.195, 6.102, 5.006], [9.595, 3.68, 10.983], [6.614, 6.704, 3.683], [1.315, 7.089, 7.07], [3.813, 7.813, 8.679], [10.845, 7.51, 2.973], [0.135, 6.021, 0.325], [9.383, 7.746, 10.046], [6.308, 10.683, 1.632], [7.785, 1.412, 11.185], [5.653, 4.717, 7.23], [5.069, 5.988, 10.824], [8.366, 8.542, 1.79], [6.256, 10.95, 4.655]]}}, "structure_relaxed_by_dft": {"cubic_cell_side_angstrom": 11.19, "positions_angstrom": {"Al": [[3.773, 3.618, 9.353], [10.584, 0.987, 0.326], [3.712, 9.822, 6.248], [2.547, 4.256, 0.494], [2.054, 2.403, 5.31], [4.379, 10.235, 10.518], [0.766, 2.778, 9.169]], "O": [[0.436, 8.407, 7.114], [0.201, 6.981, 1.599], [5.93, 3.673, 6.032], [3.124, 4.859, 2.078], [8.403, 2.842, 0.503], [4.443, 8.365, 7.138], [2.488, 7.084, 8.167], [4.83, 6.785, 9.412], [10.326, 6.251, 3.851], [10.705, 2.514, 10.474], [5.72, 10.808, 3.128], [1.618, 5.615, 11.153], [6.848, 4.728, 8.294], [5.787, 1.52, 7.496], [1.988, 0.374, 2.066], [9.016, 0.425, 11.096], [9.722, 4.892, 5.954], [5.181, 10.395, 5.699], [0.435, 5.801, 7.316], [6.648, 5.598, 10.782], [2.113, 9.257, 1.084], [2.864, 9.181, 4.86], [11.041, 1.633, 1.924], [1.72, 1.442, 8.493], [1.948, 2.717, 1.174], [3.102, 0.098, 11.067], [5.343, 5.816, 3.212], [2.656, 10.609, 7.354], [2.152, 3.498, 9.91], [2.044, 6.959, 5.555], [5.415, 11.028, 9.295], [0.652, 11.052, 11.181], [9.404, 9.854, 6.75], [0.875, 8.248, 3.776], [1.661, 2.219, 3.621], [4.702, 2.183, 9.633], [4.227, 4.345, 7.884], [3.136, 7.23, 3.303], [4.196, 4.6, 10.785], [6.331, 1.338, 4.979], [8.722, 8.128, 0.262], [1.117, 3.798, 5.745], [0.234, 10.823, 7.965], [10.384, 4.736, 0.704], [3.768, 2.118, 5.704], [8.258, 6.907, 9.162], [8.996, 7.631, 5.54], [7.124, 1.631, 9.631], [5.386, 9.805, 0.654], [6.578, 0.954, 0.955], [5.62, 6.204, 6.628], [5.962, 7.816, 4.723], [9.9, 8.993, 9.152], [1.23, 0.993, 6.072], [7.308, 7.467, 2.437], [7.759, 10.002, 1.816], [10.933, 3.406, 7.937], [7.645, 10.076, 4.881], [7.059, 8.543, 6.968], [4.57, 6.787, 0.951], [10.657, 6.807, 10.266], [7.708, 5.748, 4.397], [9.681, 8.585, 2.725], [3.588, 9.055, 9.564], [8.901, 4.464, 9.768]], "P": [[1.476, 0.39, 7.438], [5.735, 1.283, 9.009], [1.972, 10.663, 0.71], [1.353, 1.81, 2.219], [2.256, 7.906, 4.339]], "Si": [[5.812, 7.745, 6.342], [10.573, 9.45, 7.769], [7.647, 5.435, 9.491], [8.268, 9.033, 5.968], [5.357, 2.159, 5.983], [4.002, 6.129, 2.352], [11.136, 4.381, 6.68], [9.185, 6.084, 4.995], [9.594, 3.68, 10.977], [6.602, 6.699, 3.675], [1.327, 7.062, 7.069], [3.82, 7.803, 8.675], [10.836, 7.499, 2.971], [0.156, 6.03, 0.314], [9.369, 7.736, 10.025], [6.299, 10.667, 1.625], [7.768, 1.422, 11.169], [5.635, 4.718, 7.223], [5.068, 5.986, 10.826], [8.354, 8.531, 1.785], [6.256, 10.933, 4.645]]}}, "run_times": ["melt and quench on the learned potential PET-MAD-S 1.6 (with VASP's single points, to correct its pressure), 6 runs (96 to 98 atoms): 5,807 to 12,824 s each on 4 vCPUs (AMD EPYC).", "r²SCAN+rVV10 relaxation in VASP, 6 runs (96 to 98 atoms): 258 to 2,753 s each on 16 vCPUs (AMD EPYC, Intel Xeon).", "r²SCAN response to a field in VASP, 4 runs (96 to 98 atoms): 1,095 to 1,918 s each on 16 vCPUs (AMD EPYC, Intel Xeon).", "r²SCAN+rVV10 force constants in VASP, 4 runs (96 to 98 atoms): 519 to 702 s each on 16 vCPUs (AMD EPYC).", "r²SCAN+rVV10 elastic constants in VASP, 6 runs (96 to 98 atoms): 699 to 1,317 s each on 16 vCPUs (AMD EPYC, Intel Xeon).", "HSE06 levels in VASP, 4 runs (96 to 98 atoms): 149 to 247 s each on 16 vCPUs (AMD EPYC, Intel Xeon).", "r²SCAN optical spectrum in VASP, 4 runs (96 to 98 atoms): 398 to 688 s each on 16 vCPUs (AMD EPYC, Intel Xeon).", "r²SCAN response to a field in VASP (again, by damped steps, as the Born charges had missed their sum rule) (98 atoms): 3,136 s on 16 vCPUs (AMD EPYC)."]}